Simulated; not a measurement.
{"formula": "MnWO4", "space_group": "P2/c", "property": "the optical frequencies, with the atoms that move in each", "method": {"name": "lattice dynamics at Γ, starting from the crystal as relaxed in RPBE", "program": "our DFT code", "run_in": "RPBE", "as_run": ["Our DFT code calculated the vibrations at Γ by perturbation theory in RPBE, for the relaxed crystal, in its magnetic order."], "in_general": "The harmonic frequencies at the zone centre of the primitive cell are calculated in the ground state's own method and magnetic order, for a metal or an insulator. They leave out the longitudinal shift, anharmonicity and the rest of the zone, so they can't show that a crystal is stable. Against 15 or more crystals' measurements, r²SCAN's and HSE06's highest frequency was typically 2 or 3% off, more if soft. Our DFT code gives the force constants, or VASP the forces on displaced atoms, from which our own scripts take them. The scripts impose the crystal's symmetry and the acoustic sum rule, and find the modes."}, "notes": ["Our DFT code calculated the vibrations at Γ by perturbation theory in RPBE, for the relaxed crystal, in its magnetic order."], "values": {"lowest_optical_vibration_at_Γ_in_cm⁻¹": 70, "highest_vibration_at_Γ_without_the_longitudinal_shift_in_cm⁻¹": 799}, "structure": {"cell": {"a": 4.869, "b": 5.933, "c": 5.046, "beta": 91.32}, "sites": [["Mn", "2e", 0, 0.1842, 0.25], ["W", "2f", 0.5, 0.6774, 0.25], ["O", "4g", 0.2481, 0.1328, 0.6013], ["O", "4g", 0.2892, 0.3946, 0.0582]], "relaxed_in": "RPBE", "starting_structure": "a measured one from the Crystallography Open Database"}, "notes_on_the_results": {"notes": ["Optical vibrations at Γ in cm⁻¹, each with the element that has the largest share of its kinetic energy: 70 (78% W), 114 (54% Mn), 132 (66% Mn), 134 (81% Mn), 137 (47% Mn), 166 (72% O), 167 (78% Mn), 169 (69% Mn), 170 (47% W), 230 (85% O), 244 (72% O), 252 (97% O), 255 (39% W), 268 (74% O), 288 (96% O), 293 (100% O), 315 (97% O), 323 (82% O), 325 (88% O), 379 (98% O), 390 (100% O), 398 (96% O), 433 (97% O), 461 (99% O), 495 (100% O), 506 (90% O), 601 (97% O), 609 (95% O), 642 (97% O), 700 (89% O), 711 (91% O), 785 (99% O), 799 (96% O). In a polar crystal these are the transverse frequencies.", "Each element's frequency in cm⁻¹, if one of its atoms moved in every primitive cell, all in step, with the other atoms held, as a root mean square over sites and directions: Mn 165, W 237 and O 467. The root mean square of all the frequencies at Γ, with the three acoustic ones as zero, is 399 cm⁻¹."]}, "run_times": {"this_calculation": ["Our DFT code, RPBE DFPT Γ-point phonons with their ground state (48 atoms, 30 k-points, spin-polarised): 3.5 h on 16 vCPUs (AMD EPYC)."]}}